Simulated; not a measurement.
{"formula": "Sr2Pt2Sb", "space_group": "Immm", "property": "Mössbauer parameters", "of": {"nucleus": "121Sb"}, "method": {"name": "r²SCAN+rVV10", "program": "dft", "known_error": "In our tests its isomer shifts missed 16 measured ones by 0.5 mm/s on average, and its quadrupole couplings missed 83 measured ones of various elements, three of them Sb's, by 10% in the median."}, "notes": ["The parameters are for atoms at rest. Velocities are for the γ ray of 37.13 keV. The coupling is eQVzz, for the ground level's tabulated quadrupole moment Q of −543 mb (Stone, IAEA, INDC(NDS)-0833, 2021).", "The isomer shift is against InSb, from the density at the nucleus by a straight line that is fitted to the measured shifts of 16 sites. In our tests that line put InSb itself at +0.47 mm/s, and not at zero. How well it ranks similar crystals hasn't been tested.", "Spin–orbit coupling is left out, which can move the gradients at and beside Pt and Sb. In our tests it moved some heavy elements' by next to nothing, and Bi's in Bi₂Se₃ by over half."], "values": {"sites": {"Sb": {"isomer_shift_mm_per_s": 1.43, "quadrupole_coupling_mm_per_s": 8.58, "Vzz_1e21_V_per_m2": -19.6, "asymmetry": 0.17, "Vzz_axis": "along c"}}}, "structure": {"cell": {"a": 4.611, "b": 5.779, "c": 9.182}, "sites": [["Sr", "4i", 0, 0, 0.3002], ["Pt", "4g", 0, 0.2663, 0], ["Sb", "2b", 0, 0.5, 0.5]], "relaxed_in": "r²SCAN+rVV10", "starting_structure": "a calculated one from the Alexandria database"}, "ground_state": {"method": "r²SCAN+rVV10", "program": "dft", "energy_above_hull_meV_per_atom": 41, "magnetic_order": "none"}, "notes_on_the_results": {"notes": ["By Löwdin's projections, Sb's valence shell holds 1.47 s and 3.62 p electrons, of which the p orbital along the axis of Vzz holds 1.35 electrons, and the two across it 1.13 each on average. These counts move charge from anions to cations, so they compare only between sites with like neighbours, and to about 0.03 electron. In our tests such counts followed large changes of a gradient, but not always those of about 10%. In a few test crystals an s electron was worth about −19 mm/s of shift, and a p electron +1."]}, "run_times": {"this_property": ["r²SCAN+rVV10 single point with electric field gradients, 2 runs (5 atoms): 10 s (1,568 k-points) and 17 s (3,645 k-points) on 16 vCPUs (AMD EPYC).", "r²SCAN+rVV10 single point (5 atoms, 784 k-points): 16 s on 4 vCPUs (AMD EPYC).", "Together these used 8.3 vCPU-minutes."]}}